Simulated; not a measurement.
{"formula": "Ba3TeSe2", "space_group": "Immm", "property": "electric field gradients and quadrupole couplings", "method": {"name": "r²SCAN+rVV10", "program": "dft", "known_error": "In our tests on 74 crystals, 83 quadrupole couplings of various elements lay typically 10% from the measured ones, and within 25% four times in five, though small ones can be far off."}, "notes": ["The gradients are for atoms at rest. Vzz is the tensor's principal value of largest size. A coupling is the size of eQVzz/h, for the isotope's tabulated quadrupole moment Q (Stone, IAEA, INDC(NDS)-0833, 2021). A site's number counts its element's sites in the structure's order.", "Spin–orbit coupling is left out, which can move the gradients at and beside Te. In our tests it moved some heavy elements' by next to nothing, and Bi's in Bi₂Se₃ by over half.", "The remaining notes are on the crystal's structure and ground state.", "The gap in r²SCAN+rVV10 is typically 20 to 30% too narrow, by our tests.", "With spin–orbit coupling a gap in r²SCAN+rVV10 is usually too narrow, so it needn't be nearer the real one than the gap without."], "caution": "The crystal's structure or ground state is in some doubt; see the notes after the results.", "structure": {"cell": {"a": 4.757, "b": 6.769, "c": 14.317}, "sites": [["Ba", "2a", 0, 0, 0], ["Ba", "4i", 0, 0, 0.3236], ["Te", "2d", 0.5, 0, 0.5], ["Se", "4j", 0.5, 0, 0.1652]], "relaxed_in": "r²SCAN+rVV10", "starting_structure": "a calculated one from the Alexandria database"}, "values": {"sites": {"Ba1": {"Vzz_1e21_V_per_m2": -2.75, "asymmetry": 0.26, "Vzz_axis": "along b (towards a neighbouring Te)", "isotope": "137Ba", "quadrupole_coupling_size_MHz": 15.7, "highest_NQR_line_MHz": 7.92}, "Ba2": {"Vzz_1e21_V_per_m2": 2.23, "asymmetry": 0.01, "Vzz_axis": "along b (towards a neighbouring Se)", "isotope": "137Ba", "quadrupole_coupling_size_MHz": 12.8, "highest_NQR_line_MHz": 6.38}, "Te": {"Vzz_1e21_V_per_m2": 2.49, "asymmetry": 0.72}, "Se": {"Vzz_1e21_V_per_m2": 1.26, "asymmetry": 0.49}}}, "ground_state": {"method": "r²SCAN+rVV10", "program": "dft", "energy_above_hull_meV_per_atom": 18, "magnetic_order": "none"}, "notes_on_the_results": {"notes": ["The remaining notes are on the crystal's structure and ground state.", "Another structure of this formula, one from OQMD in space group P-3m1, lies 7 meV per atom below the crystal."]}, "run_times": {"this_property": ["r²SCAN+rVV10 single point with electric field gradients (6 atoms, 160 k-points): 13 s on 4 vCPUs (AMD EPYC)."]}}